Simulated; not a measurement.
{"formula": "C4H14Cl4HgN2", "space_group": "P2_1/c", "property": "Bader charges", "method": {"name": "r²SCAN+rVV10, with Bader's analysis of the density", "program": "our DFT code", "known_error": "In our tests on over 100 crystals, our DFT code's and VASP's mean charges of an element differed by 0.01 e in the median, and by about 0.3 e at most, in perchlorates, where our DFT code's match a calculation with all the electrons."}, "notes": ["Sites are numbered by element in the order of the structure's list, and are given only where an element's atoms differ by 0.05 e or more.", "A Bader charge is not an oxidation state: in a salt it's usually smaller, and in an alloy it also counts how the atoms share the space.", "Our own script averages the atoms' charges, and gives any maximum of the density on a bond between two like atoms of a non-metal or metalloid to those atoms.", "The values leave out spin–orbit coupling.", "The remaining notes are on the crystal's structure and ground state.", "The gap in r²SCAN+rVV10 is typically 20 to 30% too narrow, by our tests."], "values": {"mean_charges_e": {"N": -1.13, "H": 0.23, "Hg": 0.92, "C": 0.15, "Cl": -0.63}, "charges_of_unlike_sites_e": {"H1": 0.47, "H2": 0.48, "H3": 0.48, "H4": 0.08, "H5": 0.03, "H6": 0.07, "H7": 0.03, "C1": 0.28, "C2": 0.02, "Cl1": -0.67, "Cl2": -0.6}, "mean_basin_volumes_Å3": {"N": 12.8, "H": 4.8, "Hg": 19.7, "C": 8.2, "Cl": 30.7}}, "structure": {"cell": {"a": 9.042, "b": 7.656, "c": 7.957, "beta": 103.21}, "sites": [["N", "4e", 0.2199, 0.0356, 0.5626], ["H", "4e", 0.1494, 0.045, 0.6469], ["H", "4e", 0.1601, 0.5249, 0.9519], ["H", "4e", 0.2445, 0.163, 0.5352], ["H", "4e", 0.3176, 0.6957, 0.1699], ["H", "4e", 0.4006, 0.6428, 0.8958], ["H", "4e", 0.4141, 0.5044, 0.2605], ["H", "4e", 0.4498, 0.181, 0.4242], ["Hg", "2a", 0, 0, 0], ["C", "4e", 0.3586, 0.5683, 0.1401], ["C", "4e", 0.4633, 0.5858, 0.0174], ["Cl", "4e", 0.0389, 0.7346, 0.7711], ["Cl", "4e", 0.2789, 0.0521, 0.0587]], "relaxed_in": "r²SCAN+rVV10", "starting_structure": "a measured one from the Crystallography Open Database"}, "ground_state": {"method": "r²SCAN+rVV10", "program": "our DFT code", "energy_above_hull_meV_per_atom": 45, "magnetic_order": "none"}, "run_times": {"this_property": ["Our DFT code, r²SCAN+rVV10 single point with Bader charges (50 atoms, 80 k-points): 20 s on 16 vCPUs (AMD EPYC)."]}}